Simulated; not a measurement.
{"formula": "Ag2NiInF8", "space_group": "P2/m", "property": "lattice thermal conductivity", "of": {"temperature_K": 600}, "method": {"name": "the phonons' Boltzmann equation with three-phonon, four-phonon and isotope scattering but none by electrons or spins, and wave-like tunnelling between branches, on forces from r²SCAN+U", "program": "The DFT code, phono3py 4.13 and FourPhonon 1.3, with our own scripts for the force constants", "known_error": "In our tests near 300 K, some in PBEsol, crystals that were too anharmonic for this method or had imaginary modes came out at 0.3 to 4 times the measured value."}, "notes": ["The crystal is taken as perfectly ordered, and any mixing of its elements on one kind of site, as in a solid solution, would usually lower the conductivity, and greatly if their masses differ widely.", "An element's sites are numbered in the order in which the structure lists them.", "The supercells' electrons are smeared by 0.2 eV, which weakens any anomaly that comes from the Fermi surface.", "Wavevectors q are in the reciprocal axes of the conventional cell.", "The remaining notes are on the crystal's structure and ground state.", "r²SCAN+U can choose the wrong magnetic order, or give one to a crystal that really has none."], "caution": "Some of these results are doubtful; see the notes after them.", "structure": {"cell": {"a": 5.146, "b": 6.497, "c": 5.175, "beta": 93.87}, "sites": [["Ag", "2i", 0, 0.2341, 0], ["Ni", "1g", 0.5, 0, 0.5], ["In", "1h", 0.5, 0.5, 0.5], ["F", "2m", 0.2554, 0, 0.1965], ["F", "2n", 0.2282, 0.5, 0.1782], ["F", "4o", 0.3074, 0.246, 0.6474]], "relaxed_in": "r²SCAN+U (U = 2.4 eV on Ni)", "starting_structure": "a calculated one from the Alexandria database"}, "values": {"conductivity_W_per_m_K": null}, "ground_state": {"method": "r²SCAN+U", "program": "dft", "energy_above_hull_meV_per_atom": 46, "magnetic_order": "ferrimagnetic", "kind_of_order_is_decided_in_this_method": false}, "notes_on_the_results": {"notes": ["The conductivity isn't settled, since in displacements as large as thermal motion's at 600 K the cubic forces are 34.9% of the harmonic ones, and we trust force constants of the lattice at rest only up to 30%. The fitted force constants give no imaginary phonon.", "Its phonons' widths are on average 20.2% of their frequencies, counting none as over 100%, where we trust this perturbation theory only up to 8%. Without four-phonon scattering, whose calculated rates are unsure once they are so high, the mean width would be 12.2%. The solution itself came to 0.99 W/(m K), as a mean over directions. That and the figures below may be far off, and count as no values. In our tests, crystals that were too anharmonic mostly came out at 0.4 to 0.9 times their measured conductivities, but CuI at 4 times. The force constants were fitted to the forces in 118 randomly displaced supercells, without the long-range forces of Born charges, which need a gap.", "By direction, the solution came to 0.76 W/(m K) along a, 1.37 along b and 0.81 along c, and its principal values are 0.54, 1.07 and 1.37. The lowest lies 41° from a.", "The forces are those of the ferrimagnetic state that was calculated, at 0 K. Heat that the spins carry is left out, and so is their scattering of phonons. That scattering would lower the lattice's part, above all where the spins are disordered. In r²SCAN+U the crystal has no gap, or one of under 0.1 eV. Heat that electrons carry, which is most of a good metal's, is left out, and so is their scattering of phonons. In our test, InAs, InSb and black phosphorus, whose calculated gaps are under 0.1 eV, came within 13% of their measured conductivities. Cu, TiC and θ-TaN came within 15% of the lattice's part in published calculations that have that scattering, but W was 4 times as high. Al was about 2 to 3.5 times as high as published even without it. TiN, HfN, TaC and NbC, which were checked for their high values, were 4 to 9 times as high as published lattice parts.", "The heat capacity is 2.79 MJ/(m³ K). In displacements as large as classical thermal motion's, the cubic forces are 35% of the harmonic ones. The strongest bonds set that figure, which says little of a loosely held atom. Over all the modes, most of which carry little heat, the phonons' widths are on average 20.2% of their frequencies, and would be 12.2% without four-phonon scattering. Four-phonon collisions make 34% of the scattering of those that carry the heat.", "Half of the heat is carried by phonons below 58 cm⁻¹, and nine tenths below 246, in a spectrum that reaches 481. Half is carried by free paths of over 0.78 nm, in modes that hold 4.8% of the heat capacity. Half is carried by phonons that are faster than 1.9 km/s, and half by those that live longer than 0.44 ps. These medians follow whichever modes still carry the heat, so more scattering can raise them. Those figures are of the mean over directions. In the worst one, half of the heat is carried by modes that hold 0.42% of the heat capacity, and the carriers' velocities have a median component that way of 2.0 km/s, and their lifetimes a median of 1.1 ps. In the best, those are 5.1%, 1.7 km/s and 0.25 ps.", "By frequency, in steps of 50 cm⁻¹ from zero, the shares of the heat are 47, 18, 14, 6, 5 and 5%, with 5% above 300. By branch, counted from the lowest at each wavevector, the first 6 carry 28, 17, 6, 2, 2 and 3%, and the other 30 together 42%.", "These are the 8 modes with the largest shares of the heat on this mesh of 567 wavevectors, each with its number of equivalent wavevectors, its frequency, speed and lifetime, and their joint share: branch 2 at q = (1/9, 0, 0), ×2, 18 cm⁻¹, 3.5 km/s, 3.9 ps, 1.7%; branch 1 at q = (0, 0, 1/9), ×2, 13 cm⁻¹, 2.1 km/s, 11 ps, 1.6%; branch 1 at q = (1/9, 1/7, 0), ×4, 18 cm⁻¹, 2.7 km/s, 3.3 ps, 1.5%; branch 1 at q = (1/9, 0, 0), ×2, 11 cm⁻¹, 2.0 km/s, 9.9 ps, 1.4%; branch 2 at q = (0, 1/7, 0), ×2, 16 cm⁻¹, 2.2 km/s, 6.5 ps, 1.2%; branch 1 at q = (1/9, 1/7, −1/9), ×4, 18 cm⁻¹, 2.1 km/s, 4.5 ps, 1.1%; branch 2 at q = (1/9, 1/7, −1/9), ×4, 31 cm⁻¹, 2.6 km/s, 2.0 ps, 0.8%; branch 1 at q = (1/9, 1/7, 2/9), ×4, 23 cm⁻¹, 2.8 km/s, 2.2 ps, 0.8%. The modes nearest Γ also stand for the longer waves that the mesh misses, so their shares, and those of the lowest frequencies, depend on the mesh. The four-phonon rates are sampled at random, so the lifetime and share of a mode that is scattered mostly that way can be far off.", "It would be 27% higher without four-phonon scattering, the same with one isotope of each element, and 1% lower by relaxation times, which treat every collision as resisting the flow. Tunnelling between modes gives 56% of it, or 0.56 W/(m K), which is left out of the shares of the heat above. Our own correction for the longest sound waves, which phono3py's mesh samples poorly, gives 3% of the conductivity. In grains of 100 nm, whose walls scatter every phonon, it is 0.98 W/(m K), or 99% as much. That includes 0.56 W/(m K) of tunnelling, which was calculated again with the walls' scattering added to the modes' widths. Of the heat in those grains, tunnelling aside, half is carried below 62 cm⁻¹ and nine tenths below 248, and the lowest three branches carry 50%. With tunnelling, the conductivity within such a grain is 0.75 W/(m K) along a, 1.36 along b and 0.79 along c. Tunnelling isn't calculated again for the mean values without four-phonon scattering and with one isotope of each element, but is held at 0.56 W/(m K).", "By the fitted force constants, the lowest optical mode at Γ is 55 cm⁻¹, with 100% of its kinetic energy on F (39% on F3 and 32% on F1); and the lowest mode of the waves that double the cell, at q = (1/2, 0, 1/2), is 22 cm⁻¹, with 42% of its kinetic energy on Ag, 24% on F, 23% on In and 11% on Ni. Under 40 cm⁻¹ the fit can be off by tens of cm⁻¹, and can hide a weak instability. A mode can be low because its atoms are heavy, so these shares needn't show which atom is held most loosely.", "At 600 K its phonons are strongly damped. Heat then also shifts their frequencies, which is left out, and can change the value by a third or more.", "A separate calculation of its harmonic spectrum, by frozen waves, found no imaginary mode at its own wavevectors.", "The remaining notes are on the crystal's structure and ground state.", "The magnetic order is undecided, since the lowest states are too close to rank with confidence.", "The ground state's Fermi level lies about 0.2 eV below a gap of about 2.1 eV, with 1 hole between them for every 12 atoms.", "The crystal comes out as a metal with its U, which suits insulators: a U favours moments, and an order of charges or orbitals that would open a gap can be missed."]}, "run_times": {"this_property": ["Drawing of randomly displaced supercells: 2 s on 4 vCPUs (Intel Xeon).", "r²SCAN+U single point, 122 runs (spin-polarised): from 34 s (48 atoms, 30 k-points) to 3.1 min (60 atoms, 60 k-points) on 16 vCPUs, summing to 2.3 h.", "phono3py and FourPhonon, phonon Boltzmann transport with three-phonon scattering and randomly sampled four-phonon processes, after a fit of force constants to given forces (12 atoms, 567 three-phonon q-points): 4.4 min on 16 vCPUs (AMD EPYC).", "Together these used 37 vCPU-hours."]}}